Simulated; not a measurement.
{"material": "amorphous W₅₅Mo₄₅", "nominal_atomic_percent": {"Mo": 45.0, "W": 55.0}, "how_its_cells_were_made": "The learned potential PET-MAD-S 1.6 cooled 6 melts of about 100 atoms (starting temperature 2700 to 3100 K) at 22 to 73 K/ps, with its pressure corrected to DFT's, to 45% of their starting temperature, and then to 300 K in a few ps. VASP, in r²SCAN at one k-point, without spin, then relaxed each glass's atoms and volume at 0 K. So fast a quench leaves more disorder than a real glass has, and the composition may really crystallise or unmix.", "cell": "Number 1 of 4. One cell's values scatter about the glass's.", "atoms_in_the_cell": {"Mo": 45, "W": 55}, "structure": {"method": "A learned potential's quench, relaxed in r²SCAN by VASP.", "cubic_cell_side_angstrom": 11.767, "positions_angstrom": {"Mo": [[1.26, 7.27, 10.16], [3.47, 1.75, 6.22], [11.17, 2.56, 9.39], [1.69, 6.33, 5.41], [5.82, 5.56, 11.51], [2.68, 6.28, 8.18], [2.2, 10.9, 5.4], [9.98, 4.67, 7.54], [0.04, 6.29, 3.07], [3.32, 0.2, 0.53], [7.28, 3.54, 0.39], [10.4, 11.27, 2.06], [8.18, 9.72, 2.47], [4.52, 6.19, 4.42], [10.14, 0.16, 8.69], [8.53, 2.53, 8.2], [1.53, 8.74, 7.57], [0.47, 9.85, 0.35], [0.21, 11.16, 7.07], [5.9, 10.97, 1.79], [10.33, 2.4, 0.79], [5.35, 1.71, 2.1], [8.17, 0.93, 1.44], [10.96, 11.23, 4.63], [0.45, 4.56, 0.36], [5.73, 6.79, 7.04], [11.1, 8.8, 2.67], [4.98, 5.47, 9.08], [8.28, 2.56, 5.55], [5.44, 8.48, 3.23], [10.23, 2.01, 3.53], [2.68, 2.94, 1.41], [8.29, 0.29, 3.91], [4.78, 4.24, 2.1], [6.35, 3.05, 9.6], [3.73, 9.52, 1.11], [2.5, 8.25, 3.47], [8.97, 7.26, 2.56], [6.49, 10.18, 4.73], [4.45, 3.02, 11.31], [8.63, 5.0, 4.55], [4.02, 0.84, 9.47], [0.81, 0.97, 1.32], [2.92, 5.18, 11.18], [2.62, 9.7, 10.4]], "W": [[0.45, 8.81, 5.13], [10.66, 1.96, 6.61], [5.96, 0.93, 11.35], [11.43, 9.36, 9.59], [4.33, 6.89, 1.6], [9.94, 7.1, 9.53], [1.67, 2.43, 10.78], [7.66, 10.67, 11.51], [11.16, 4.24, 5.14], [9.65, 4.67, 1.97], [7.61, 3.09, 2.93], [0.88, 1.58, 4.97], [6.8, 5.79, 2.42], [2.5, 3.9, 4.51], [1.47, 1.45, 7.96], [9.75, 4.34, 10.7], [1.5, 10.66, 2.77], [6.48, 8.29, 0.66], [8.64, 9.82, 9.21], [8.31, 6.3, 0.06], [5.91, 1.07, 4.68], [2.34, 5.49, 2.47], [7.18, 7.38, 4.9], [8.61, 7.15, 7.21], [1.72, 7.67, 0.96], [1.04, 11.75, 10.14], [10.27, 9.24, 7.17], [3.06, 1.5, 3.49], [11.66, 6.72, 7.44], [3.17, 3.4, 8.77], [8.57, 1.62, 10.63], [5.4, 10.17, 10.03], [4.39, 8.51, 8.3], [2.92, 10.82, 8.01], [6.94, 7.87, 9.79], [7.0, 0.25, 8.84], [10.35, 11.57, 11.27], [6.95, 9.26, 7.21], [10.95, 6.83, 0.3], [10.3, 6.9, 5.11], [3.74, 8.64, 5.72], [9.44, 8.89, 0.08], [1.19, 3.97, 7.02], [5.21, 11.22, 6.89], [7.76, 5.33, 9.28], [5.61, 3.64, 4.63], [5.86, 2.18, 7.17], [4.15, 7.62, 10.79], [4.03, 4.61, 6.55], [7.01, 4.64, 6.78], [0.45, 3.41, 2.8], [4.1, 10.91, 3.65], [0.44, 4.93, 9.51], [9.12, 9.32, 4.86], [8.26, 11.7, 6.55]]}}, "density": {"method": "The volume that VASP's r²SCAN gave after the learned potential's quench.", "known_error": "Against 31 measured amorphous metals it was 3% high on average, and its root-mean-square error in a change was 9%.", "g_per_cm3": 14.7}, "resistivity": {"method": "Calculated by the Kubo–Greenwood formula, in r²SCAN without spin, by our plane-wave PAW DFT code, at 500 eV on a shifted 3×3×3 mesh. The formula's delta function is broadened to a half-width of 0.1 eV at 1/e of its height. The conductivity is averaged over the axes. The structure is VASP's relaxed one, with no thermal motion, so the temperature enters only by the Fermi function. Spin–orbit coupling, localisation beyond the cell, and a real sample's impurities, voids and surfaces are left out.", "known_error": "It narrowly missed our bar on 93 measured amorphous metals with under 40% of Mn, Fe and Co. It was about 10% low on average, and the root-mean-square error of the logarithm was 26% (32% among films), against 53% for one constant. By a split made afterwards, the 71 that are based on transition metals give 21% against 28%, with 83% of clearly different pairs in the right order, where our bar is 85%. All ten that measure over 300 µΩ cm came out at 0.4 to 0.7 of that. Only one of the 93 held nitrogen, and none was a boride or phosphide of an early transition metal.", "cautions": ["Some of these results are doubtful; see the notes after them."], "at_300_k_microohm_cm": 116.0, "at_other_broadenings_microohm_cm": {"0.05 eV": 112.0, "0.2 eV": 118.0, "0.4 eV": 114.0}, "notes_on_the_results": {"cautions": ["In this cell, the program found no broadening at which the conductivity is level at 300 K.", "Among the checked alloys that were calculated at 100 to 200 µΩ cm, one constant did as well as this method (22%), so a small difference from another such alloy may not be real."]}}, "density_of_states": {"method": "Our sums over the same levels, in r²SCAN without spin, by our plane-wave PAW DFT code, each broadened by exp(−x²/s²) with s = 0.15 eV, and counting both spins.", "known_error": "It wasn't checked against measurements. A measured Sommerfeld coefficient is larger than the bare one, by the electrons' coupling to vibrations and spins.", "at_the_fermi_level_per_ev_and_atom": 0.74}, "run_times": ["r²SCAN ground state and Kubo–Greenwood sums in our DFT code (100 atoms): 303 s on 16 vCPUs (AMD EPYC)."]}